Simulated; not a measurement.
{"formula": "SiC", "space_group": "R3m", "property": "surface energy and band edges", "of": {"face": "(1 0 -1 4)", "terminations": ["Si, with C at 0.51 Å and C at 0.68 Å beneath it as cut", "C, with Si at 0.51 Å and Si at 0.68 Å beneath it as cut"]}, "method": {"name": "r²SCAN on a slab", "program": "our DFT code"}, "notes": ["The cut breaks 14.9 Si–C (1.88 to 1.89 Å) bonds per nm², for the two new faces together.", "The slab's two sides differ, so its energy and stress are their means, and any pair of numbers is in the order of the terminations.", "The slab is bare and stoichiometric. A learned potential (PET-OMat) chose its cut.", "The remaining notes are on the crystal's structure and ground state.", "The gap in r²SCAN is typically 20 to 30% too narrow, by our tests."], "caution": "Some of these results are doubtful; see the notes after them.", "values": {"mean_surface_energy_J_per_m2": null, "ionisation_energy_eV": null, "electron_affinity_eV": null}, "structure": {"cell": {"a": 3.078, "c": 37.775}, "sites": [["Si", "3a", 0, 0, 0], ["Si", "3a", 0, 0, 0.1334], ["Si", "3a", 0, 0, 0.2668], ["Si", "3a", 0, 0, 0.5334], ["Si", "3a", 0, 0, 0.7334], ["C", "3a", 0, 0, 0.05], ["C", "3a", 0, 0, 0.1833], ["C", "3a", 0, 0, 0.3167], ["C", "3a", 0, 0, 0.5835], ["C", "3a", 0, 0, 0.7835]], "relaxed_in": "r²SCAN", "starting_structure": "a calculated one from the Materials Project", "slab": {"atoms": 60, "thickness_A": 15.4, "surface_cell": {"a": 3.08, "b": 13.08, "gamma": 90.0}}}, "ground_state": {"method": "r²SCAN", "program": "our DFT code", "energy_above_hull_meV_per_atom": 0, "magnetic_order": "none"}, "notes_on_the_results": {"notes": ["As cut, the slab has an electric field inside, from a polar cut or from charge that passes between its sides, and it wasn't relaxed. Another termination of this face needn't have one. Such a field tilts a slab's levels, and makes its energy depend on its thickness. So its figures are unreliable, and none is given as a value.", "The remaining notes are on the crystal's structure and ground state.", "Another structure of this formula is level with the crystal within the error of its estimate. The estimate rests on a stored DFT result in VASP's r²SCAN, shifted by a fit to the scale of our DFT code's r²SCAN. Only the shift depends on a structure that a learned potential relaxed."], "on_the_method": {"known_error": "None applies, since it gives no value."}}, "run_times": {"this_property": ["The learned potential PET-OMat, first guess at the structure, which DFT may not use (10 atoms): 11 s on 4 vCPUs (AMD EPYC).", "The learned potential PET-OMat, screening and relaxations of candidate slabs, 5 runs (at most 128 atoms): from 22 s (1 face) to 9.7 min (14 faces) on 16 vCPUs (AMD EPYC), summing to 18 min.", "Our DFT code, r²SCAN relaxation in a fixed cell, 2 runs (cell with vacuum): 28 s (70 atoms, 8 k-points, 5 steps) and 43 s (110 atoms, 10 k-points, 4 steps) on 16 vCPUs (AMD EPYC).", "Our DFT code, r²SCAN single point, 18 runs: from 13 s (20 atoms, 324 k-points, cell with vacuum) to 2.9 min (120 atoms, 45 k-points, cell with vacuum) on 16 vCPUs (AMD EPYC), summing to 15 min.", "Our DFT code, r²SCAN single point, 8 runs: from 7 s (10 atoms, 98 k-points) to 22 s (10 atoms, 396 k-points) on 4 vCPUs (AMD EPYC), summing to 1.9 min.", "Our DFT code, r²SCAN single point with band energies (110 atoms, 18 k-points, bands at 22 k-points, cell with vacuum): 1.7 min on 16 vCPUs (AMD EPYC).", "Our DFT code, r²SCAN single point with band energies, 2 runs (10 atoms, bands at 1 k-point): 6 s (121 k-points) and 6 s (100 k-points) on 4 vCPUs (AMD EPYC).", "Our DFT code, HSE06 single point with band energies (10 atoms, 121 k-points, bands at 2 k-points): 12 s on 16 vCPUs (AMD EPYC).", "Our DFT code, HSE06 single point (70 atoms, 8 k-points, cell with vacuum): 14 min on 16 vCPUs (AMD EPYC).", "Together these used 13 vCPU-hours.", "These runs were for 7 cuts of its faces together."]}}